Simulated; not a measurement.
{"formula": "Ca2MnSi2", "space_group": "C2/m", "property": "orbital make-up of the electronic states", "method": {"name": "r²SCAN, with Löwdin's projections of the states", "program": "our DFT code", "known_error": "In our tests on 61 crystals, our DFT code and VASP agreed within 0.05 eV on a centre and 1 point on a share nine times in ten, but another choice of orbitals often changes a share by 10 to 60% of itself, and typically moves a centre by 0.1 eV, or by 0.3 for an early metal's d and 0.7 for a metal's p."}, "notes": ["Our DFT code projects the states on free atoms' orbitals, made orthogonal by Löwdin's method, and our own script averages over energy, so counts and shares are approximate.", "A shell's centre is the mean energy of the middle 80% of its filled states, over all its element's atoms, and its marks are the means around their 10% and 90% points. Its count includes its share of the bonds, so a formally empty shell has one too.", "Energies are from the Fermi level, and states are counted down to −12 eV, or −17 for Si 3p. A shell may have gaps between its marks, so its centre is a mean and needn't be a level. Weight in a distant band can pull a mark far out, and the centre too.", "Densities of states are of both spins, and are converged to about 5%, except beside narrow peaks and in dips. Those at the Fermi level are averaged over about 0.1 eV, so beside a steep edge they take in its tail.", "The rest of the states lies in shells that aren't named, such as most elements' outer s, or in no orbital, as between the atoms. Most metals' empty p shells aren't projected on, so their neighbours' counts and shares take in part of that weight.", "The empty d shell of Ca is projected on for the shares, and not for the counts.", "The d shell of Ca is wide enough to take in part of the neighbours' states, so its weight at the Fermi level can be too high.", "The remaining notes are on the crystal's structure and ground state.", "r²SCAN can give a metal moments that are too large, or that the real one lacks, and can choose the wrong order."], "values": {"filled_shells": {"Mn 3d": {"electrons_per_atom": 5.6, "centre_eV": -3.46, "lower_mark_eV": -4.4, "upper_mark_eV": -1.5}, "Si 3p": {"electrons_per_atom": 3.8, "centre_eV": -2.58, "lower_mark_eV": -5.2, "upper_mark_eV": -1.0}}, "states_at_the_fermi_level_per_eV_per_atom": 0.29, "mean_states_per_eV_per_atom_in_ranges_from_the_fermi_level": {"−1.5 to 0 eV": 0.4, "−0.3 to 0 eV": 0.11, "0 to 0.3 eV": 0.68, "0 to 1.5 eV": 0.73}, "shares_at_the_fermi_level_percent": {"Ca 3d": 33, "Mn 3d": 32, "Si 3p": 18, "the rest": 17}, "states_at_the_fermi_level_per_eV_per_atom_of_its_element": {"Ca 3d": 0.23, "Mn 3d": 0.45, "Si 3p": 0.13}}, "structure": {"cell": {"a": 10.913, "b": 4.386, "c": 10.382, "beta": 119.67}, "sites": [["Ca", "4i", 0.007, 0, 0.1803], ["Ca", "4i", 0.1851, 0, 0.6063], ["Mn", "4i", 0.2776, 0, 0.1244], ["Si", "4i", 0.3683, 0, 0.9433], ["Si", "4i", 0.4927, 0, 0.6153]], "relaxed_in": "r²SCAN", "starting_structure": "a calculated one from the Alexandria database"}, "ground_state": {"method": "r²SCAN", "program": "our DFT code", "energy_above_hull_meV_per_atom": 50, "magnetic_order": "antiferromagnetic"}, "notes_on_the_results": {"notes": ["Within 1.5 eV of the Fermi level the density of states, per eV and atom and averaged over about 0.1 eV, is highest (1.00) at +1.05 eV. Within 1.5 eV of the Fermi level it is lowest (0.093) at −0.25 eV."]}, "run_times": {"this_property": ["Our DFT code, r²SCAN single point with density of states, 2 runs (20 atoms, 243 k-points, 1,024-point k-mesh for the density of states, spin-polarised): 7.0 to 8.3 min each on 16 vCPUs (Intel Xeon).", "Of these, the runs added for the analysis of the shells (methods run: r²SCAN) used 2.2 vCPU-hours.", "Of these, the runs added for the analysis of the Fermi level (methods run: r²SCAN) used 1.9 vCPU-hours.", "A calculation may also rest on runs that weren't added for it."]}}